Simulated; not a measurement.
{"title": "Diffusion of Pt through TiSi, by Si vacancies", "series": ["Guests in TiSi, on the Si site", "Pt in silicides, on a non-metal's site"], "method": "Plane-wave PAW DFT in our DFT code, in a neutral periodic cell of the ideal crystal, of fixed size, at 0 K, with no zero-point energy or spin–orbit coupling. The learned potential PET-MAD-S 1.6 proposed starting structures, and gives none of the values. r²SCAN relaxed them with quicker settings: a 2×2×2 k-mesh, a smearing of 0.2 eV, coarser grids, larger cores for a host's late metals, and plane waves that fade out around 390 eV. r²SCAN's energies are single points at those structures, on a 6×6×5 mesh (interpolated from a coarser one) with that cutoff at 570 eV and a search for lower electronic and magnetic states, and are extrapolated from a smearing of 0.1 eV to none. PBEsol, RPBE and optB86b-vdW gave single points on the coarse mesh, with spin only where r²SCAN has moments and with those structures stretched to each one's own lattice, and take r²SCAN's correction for the mesh.", "search": "The potential found 27 forms and tried 111 paths between them. r²SCAN then made 18 relaxations, screened the saddles that could matter by single points, and made 13 climbing-image elastic bands, from bent starts. No saddle's vibrations were calculated. The search allows one vacancy, within 5.0 Å of the guest, and at most one host atom on a wrong site, so it leaves out clusters of vacancies. This is diffusion through the perfect lattice, while in a real film grain boundaries are often much faster.", "definitions": "The migration barrier is the highest saddle of the lowest path found on which the guest can travel without end, over the defect's lowest form. The pair has to travel as a whole, so the vacancy must also get round the guest, or leave it and come back. A binding energy is positive where the two attract. The activation energies are the highest saddle over the lone guest on its site, with and without the cost of making the vacancy, and hold at low temperature while few guests are paired. But where a vacancy costs less than the binding energy, most guests on these sites are paired in equilibrium, so the one with equilibrium vacancies counts from the pair, and equals the migration barrier. Clusters aren't allowed for. A guest that prefers another sort of site has to pay that difference too. A removed host atom goes to a reservoir at either of two limits. Each is where the host meets that pure element (hexagonal close-packed Ti; diamond-cubic Si) or, if that comes first, where the other element's vacancies cost nothing. Each method has its own limits, which are named as in r²SCAN. These are outer bounds, which ignore antisites, the host's other compounds and any that the guest would form. A relaxation volume is by how much the defect would swell the crystal at a fixed shape (which the bulk modulus also assumes), and directions are on the conventional cell's three axes.", "known_errors": "Against measurements, the main method's activation energies with equilibrium vacancies, taken at a pure element's chemical potential or midway between the two and not at these records' narrower limits, were 51% off on average (2.25 eV, and at worst 101% too high, for Mo in MoSi₂) for 10 cases in TiC, ZrC, NbC, NiAl, MoSi₂, TiSi₂, CoSi₂ and TiN, and 9 were too high. That misses our mark for the values. The other functionals erred alike. The cell's size and the search's limits explain a part. The rest, which wasn't tested, is probably that real samples are off stoichiometry, and diffuse by clusters of defects or along boundaries. So diffusion in a real film may be many decades faster. The barrier wasn't checked apart from the other terms. In tests, a final mesh 1.6 times as dense moved 9 barriers by 0.01 eV on average (0.4% of their size, and 0.03 eV at most), and 21 vacancies' formation energies by 0.03 eV on average (1.4% of their size, and 0.13 eV at most). Cells of twice the size moved 14 barriers by 0.09 eV on average (3.0% of their size, and 0.39 eV at most), and 12 vacancies' formation energies by 0.07 eV on average (2.3% of their size, and 0.29 eV at most). VASP in our DFT code's place moved 7 barriers by 0.01 eV on average (0.3% of their size, and 0.02 eV at most), and 4 vacancies' formation energies by 0.01 eV on average (0.3% of their size, and 0.02 eV at most). The search can miss a lower path or form. Of 53 routes that a test searched again, twice as hard and with other potentials, 4 ended with a saddle or a resting form over 0.1 eV lower, and 2 with one that much higher, by up to 23% of the barrier. Binding energies are less sure in proportion. The denser mesh moved 7 of them by 0.03 eV on average (9% of their size, and 0.06 eV at most), and the larger cells moved 10 by 0.04 eV (10%, and 0.14 eV at most).", "doubts": ["Some of these results are doubtful; see the notes after them."], "host": {"name": "TiSi", "structure": "FeB type", "space_group": "Pnma (62)", "r²SCAN lattice constants, Å": [6.507, 3.631, 4.99], "r²SCAN bulk modulus, GPa": 155, "supercell": "96 sites, at least 11.91 Å from their images", "formation energy, eV per atom": {"r²SCAN": -0.8, "PBEsol": -0.85, "RPBE": -0.74, "optB86b-vdW": -0.77}, "r²SCAN mean Bader charges, e": {"Ti": 1.26, "Si": -1.26}, "r²SCAN chemical potentials, in eV from the pure elements'": {"Ti-rich": {"Ti": 0.0, "Si": -1.61}, "Si-rich": {"Ti": -1.61, "Si": 0.0}}}, "values": {"migration barrier, eV": {"r²SCAN": 3.22, "PBEsol": 3.08, "RPBE": 2.93, "optB86b-vdW": 2.97}, "vacancy's formation energy, eV": {"against pure Si": {"r²SCAN": 2.82, "PBEsol": 3.01, "RPBE": 2.55, "optB86b-vdW": 2.8}, "Ti-rich": {"r²SCAN": 1.21, "PBEsol": 1.3, "RPBE": 1.07, "optB86b-vdW": 1.25}, "Si-rich": {"r²SCAN": 2.82, "PBEsol": 3.01, "RPBE": 2.55, "optB86b-vdW": 2.8}}, "activation energy with equilibrium vacancies, eV": {"Ti-rich": {"r²SCAN": 4.12, "PBEsol": 4.1, "RPBE": 3.76, "optB86b-vdW": 3.96}, "Si-rich": {"r²SCAN": 5.73, "PBEsol": 5.81, "RPBE": 5.24, "optB86b-vdW": 5.51}}, "binding energy of the lowest pair, eV": {"r²SCAN": 0.31, "PBEsol": 0.28, "RPBE": 0.24, "optB86b-vdW": 0.26}, "activation energy at a fixed concentration of vacancies, eV": {"r²SCAN": 2.91, "PBEsol": 2.8, "RPBE": 2.69, "optB86b-vdW": 2.71}, "r²SCAN binding energy of a pair 4.91 Å apart, partly with the quicker settings, eV": 0.05, "the path's highest hop that moves the guest": {"in which": "the guest moves 1.82 Å", "its top over the lowest pair, eV": {"r²SCAN": 0.75, "PBEsol": 0.64, "RPBE": 0.65, "optB86b-vdW": 0.62}}, "directions": "That barrier is for travel along [0 1 0] or any equivalent. A vacancy that goes further than 5.0 Å from the guest wasn't tried, and might open more directions at that barrier.", "migration barrier in all three dimensions (an upper bound), eV": {"r²SCAN": 3.27, "PBEsol": 3.14, "RPBE": 2.94, "optB86b-vdW": 3.01}, "agreement": "r²SCAN, PBEsol, RPBE and optB86b-vdW put the migration barrier from 2.93 to 3.22 eV, a spread of 9% of r²SCAN's value."}, "rates": {"about": "Each is log₁₀ of a rate in s⁻¹, as ν exp(−E/kT) with that functional's energy. ν is 6.8 THz, the frequency in a sine-shaped well of the limiting hop's r²SCAN height, length and mass. That leaves out the entropy and the number of equivalent hops, which can add two or more decades, and an error of 0.1 eV is 0.75 decades at 400 °C.", "one pair's passages over the highest saddle": {"100 °C": {"r²SCAN": -30.7, "PBEsol": -28.8, "RPBE": -26.7, "optB86b-vdW": -27.3}, "400 °C": {"r²SCAN": -11.3, "PBEsol": -10.3, "RPBE": -9.1, "optB86b-vdW": -9.4}, "800 °C": {"r²SCAN": -2.3, "PBEsol": -1.7, "RPBE": -0.9, "optB86b-vdW": -1.1}}}, "the lowest form, in r²SCAN": {"form": "The guest is on a site of Si, 0.09 Å from its centre. Empty site: Si (3.3 Å from the guest).", "guest's nearest atoms' distances, Å": {"Si": [2.41, 2.41], "Ti": [2.53, 2.58, 2.58, 2.66, 2.66, 2.77, 2.88]}, "guest's Bader charge, e": -2.32, "guest's Bader volume, Å³": 24.9, "guest's moment, μB": 0.01, "relaxation volume, Å³": 3.2, "atoms around the guest (x y z from it, Å)": "Si -0.64 1.81 1.46; Si -0.64 -1.81 1.46; Ti 0.77 0.00 -2.40; Ti 1.76 -1.88 0.10; Ti 1.76 1.88 0.10; Ti -1.54 -1.84 -1.14; Ti -1.54 1.84 -1.14; Ti 0.78 0.00 2.66; Ti -2.51 0.00 1.40; Si -3.33 0.00 -1.04"}, "the highest saddle, in r²SCAN": {"on a hop in which": "an atom of Si moves 3.33 Å", "that atom's nearest atoms' distances, Å": {"Ti": [2.28, 2.3, 2.53, 2.72, 2.81], "Si": [2.96]}, "guest's nearest atoms' distances, Å": {"Si": [2.38, 2.43], "Ti": [2.46, 2.54, 2.55, 2.66, 2.68, 2.75, 2.86]}, "guest's Bader charge, e": -2.28, "guest's Bader volume, Å³": 23.6, "guest's moment, μB": 0.01, "relaxation volume, Å³": 11.1, "atoms around the guest (x y z from it, Å)": "Si -0.38 -1.83 1.48; Si -0.34 1.94 1.42; Ti 2.06 1.33 0.24; Ti -1.22 -1.90 -1.16; Ti -1.21 1.94 -1.12; Ti 1.11 0.00 -2.42; Ti -2.25 0.04 1.46; Ti 2.04 -1.84 0.10; Ti 1.02 0.00 2.67; Si -2.98 0.03 -1.01"}, "path": {"about": "Energies here are r²SCAN's with the quicker settings, over form A, which is the lowest with the final ones. These hops can be repeated without end, and each round advances the guest by 1.82 Å along [0 1 0] on average.", "forms": {"A": {"energy, eV": 0.0, "form": "The guest is on a site of Si, 0.09 Å from its centre. Empty site: Si (3.3 Å from the guest)."}, "B": {"energy, eV": 0.28, "form": "The guest is on a site of Si, 0.03 Å from its centre. Empty site: Si (4.1 Å from the guest)."}, "C": {"energy, eV": 0.24, "form": "The guest is on a site of Si, 0.05 Å from its centre. Empty site: Si (5.0 Å from the guest)."}, "D": {"energy, eV": 0.29, "form": "The guest is on a site of Si, 0.07 Å from its centre. Empty site: Si (3.6 Å from the guest)."}, "E": {"energy, eV": 0.24, "form": "The guest is on a site of Si, 0.3 Å from its centre. Empty site: Si (2.1 Å from the guest)."}}, "hops": [{"from": "A", "to": "B", "in which": "an atom of Si moves 2.2 Å", "top, eV": 1.08}, {"from": "B", "to": "C", "in which": "an atom of Si moves 2.13 Å", "top, eV": 1.05}, {"from": "C", "to": "D", "in which": "an atom of Si moves 3.33 Å", "top, eV": 3.22}, {"from": "D", "to": "E", "in which": "an atom of Si moves 2.22 Å", "top, eV": 1.07}, {"from": "E", "to": "E", "in which": "the guest moves 1.82 Å", "top, eV": 0.71}, {"from": "E", "to": "D", "in which": "an atom of Si moves 2.22 Å", "top, eV": 1.07}, {"from": "D", "to": "C", "in which": "an atom of Si moves 3.33 Å", "top, eV": 3.22}, {"from": "C", "to": "B", "in which": "an atom of Si moves 2.13 Å", "top, eV": 1.05}, {"from": "B", "to": "A", "in which": "an atom of Si moves 2.2 Å", "top, eV": 1.08}]}, "notes_on_the_results": {"doubts": ["A host atom's hop limits the path, and atoms can take wrong sites well under its top. Cycles with two host atoms on wrong sites weren't tried, so the barrier is an upper bound."]}, "run_times": ["r²SCAN relaxation of the perfect supercell, in our DFT code (96 atoms): 67 s on 16 vCPUs (AMD EPYC).", "r²SCAN single points at the full cutoff, on the fine mesh with a search for lower electronic states, and on the coarse mesh, in our DFT code, 10 runs (95 to 96 atoms): 31 to 56 s each on one H100.", "single points in PBEsol, RPBE, optB86b-vdW, in our DFT code, 4 runs (95 to 96 atoms): 10 to 123 s each on one H100.", "relaxations of a reference crystal or molecule in each functional, in our DFT code, 8 runs (1 to 8 atoms): 11 to 177 s each on 8 vCPUs (AMD EPYC, AMD EPYC 9755, Intel Xeon Platinum 8259CL).", "a search for forms and paths with the learned potential PET-MAD-S 1.6, which only proposes structures (95 atoms): 1,211 s on 8 vCPUs (AMD EPYC).", "a stretch of the search for the lowest path, which is many r²SCAN relaxations and elastic bands, in our DFT code (95 atoms): 212 s on one H100.", "a search for single sites' forms with the learned potential PET-MAD-S 1.6, which only proposes structures, 2 runs (95 to 96 atoms): 45 to 282 s each on 4 vCPUs (Intel Xeon).", "r²SCAN relaxations of one site, in our DFT code, 2 runs (95 to 96 atoms): 70 to 83 s each on 8 vCPUs (AMD EPYC, AMD EPYC 9755)."]}